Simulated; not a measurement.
{"formula": "C16H12FeN6S4", "space_group": "P2_1/c", "property": "lattice thermal conductivity", "of": {"temperature_K": 600}, "method": {"name": "the phonons' Boltzmann equation with three-phonon, four-phonon and isotope scattering but none by electrons or spins, and wave-like tunnelling between branches, on forces from r²SCAN+rVV10", "program": "The DFT code, phono3py 4.13 and FourPhonon 1.3, with our own scripts for the force constants", "known_error": "In our tests near 300 K, some in PBEsol, crystals that were too anharmonic for this method or had imaginary modes came out at 0.3 to 4 times the measured value."}, "notes": ["The forces are those of the ferromagnetic state that was calculated, at 0 K. Heat that the spins carry is left out, and so is their scattering of phonons. That scattering would lower the lattice's part, above all where the spins are disordered. In r²SCAN+rVV10 the crystal has no gap, or one of under 0.1 eV. Heat that electrons carry, which is most of a good metal's, is left out, and so is their scattering of phonons. In our test, InAs, InSb and black phosphorus, whose calculated gaps are under 0.1 eV, came within 13% of their measured conductivities. Cu, TiC and θ-TaN came within 15% of the lattice's part in published calculations that have that scattering, but W was 4 times as high. Al was about 2 to 3.5 times as high as published even without it. TiN, HfN, TaC and NbC, which were checked for their high values, were 4 to 9 times as high as published lattice parts.", "An element's sites are numbered in the order in which the structure lists them.", "The supercells' electrons are smeared by 0.2 eV, which weakens any anomaly that comes from the Fermi surface.", "Wavevectors q are in the reciprocal axes of the conventional cell.", "The remaining notes are on the crystal's structure and ground state.", "Without a U, r²SCAN+rVV10 can turn an insulating salt or complex with moments into a metal.", "r²SCAN+rVV10 can give a metal moments that are too large, or that the real one lacks, and can choose the wrong order."], "caution": "Some of these results are doubtful; see the notes after them.", "structure": {"cell": {"a": 5.685, "b": 11.317, "c": 14.687, "beta": 94.76}, "sites": [["Fe", "2a", 0, 0, 0], ["C", "4e", 0.0476, 0.0221, 0.5404], ["C", "4e", 0.0761, 0.6605, 0.6807], ["C", "4e", 0.2571, 0.5219, 0.0909], ["C", "4e", 0.3274, 0.0293, 0.6762], ["C", "4e", 0.396, 0.6153, 0.061], ["C", "4e", 0.41, 0.153, 0.3852], ["C", "4e", 0.4776, 0.6227, 0.4451], ["C", "4e", 0.4795, 0.0127, 0.2719], ["N", "4e", 0.0285, 0.5942, 0.6201], ["N", "4e", 0.2883, 0.5897, 0.4588], ["N", "4e", 0.3516, 0.1015, 0.3037], ["H", "4e", 0.0369, 0.5955, 0.9276], ["H", "4e", 0.2094, 0.1342, 0.2639], ["H", "4e", 0.2271, 0.1018, 0.7015], ["H", "4e", 0.354, 0.6593, -0.0037], ["H", "4e", 0.2965, 0.2237, 0.405], ["H", "4e", 0.421, 0.5204, 0.7049], ["S", "4e", 0.1429, 0.7485, 0.766], ["S", "4e", 0.2599, 0.1689, 0.0752]], "relaxed_in": "r²SCAN+rVV10", "starting_structure": "a measured one from the Crystallography Open Database"}, "values": {"conductivity_W_per_m_K": null}, "ground_state": {"method": "r²SCAN+rVV10", "program": "dft", "energy_above_hull_meV_per_atom": 243, "magnetic_order": "ferromagnetic", "kind_of_order_is_decided_in_this_method": false}, "notes_on_the_results": {"notes": ["The conductivity isn't settled, since the calculation gives its phonons a mean width of 40.5% of their frequencies, counting none as over 100%, which is too wide for the method, whose limit is 8%. That width may be the method's error, since the crystal has stiff bonds, with phonons up to 3291 cm⁻¹, and where such bonds swing, as in a molecular ion, this method can overstate four-phonon scattering. Without four-phonon scattering, whose calculated rates are unsure once they are so high, the mean width would be 5.0%. The fitted force constants give no imaginary phonon.", "Much of the heat would pass by tunnelling between modes, which this method overestimates in a crystal of weakly bound layers, chains or molecules. The solution itself came to 2.20 W/(m K), as a mean over directions. That and the figures below may be far off, and count as no values. In our tests, crystals that were too anharmonic mostly came out at 0.4 to 0.9 times their measured conductivities, but CuI at 4 times. The force constants were fitted to the forces in 70 randomly displaced supercells, without the long-range forces of Born charges, which need a gap.", "By direction, the solution came to 1.96 W/(m K) along a, 2.11 along b and 2.48 along c, and its principal values are 1.84, 2.11 and 2.65. The lowest lies 23° from a. The lowest isn't settled, since much of it is tunnelling between modes, which this method overestimates across weakly bound layers or chains. The middle principal value, 2.11, may be too high, since 99% of it is tunnelling between modes, which this method overestimates across weakly bound chains or molecules.", "The heat capacity is 2.31 MJ/(m³ K). In displacements as large as classical thermal motion's, the cubic forces are 20% of the harmonic ones. The strongest bonds set that figure, which says little of a loosely held atom. Over all the modes, most of which carry little heat, the phonons' widths are on average 40.5% of their frequencies, and would be 5.0% without four-phonon scattering. Four-phonon collisions make 65% of the scattering of those that carry the heat.", "Half of the heat is carried by phonons below 34 cm⁻¹, and nine tenths below 181, in a spectrum that reaches 3291 and whose widest gap runs from 2128 to 3129. Half is carried by free paths of over 0.44 nm, in modes that hold 0.75% of the heat capacity. Half is carried by phonons that are faster than 1.3 km/s, and half by those that live longer than 0.35 ps. These medians follow whichever modes still carry the heat, so more scattering can raise them.", "By frequency, in steps of 50 cm⁻¹ from zero, the shares of the heat are 62, 18, 6, 6, 2, 1, 0, 0, 0 and 1%, with 4% above 500. By branch, counted from the lowest at each wavevector, the first 6 carry 20, 25, 7, 5, 3 and 2%, and the other 228 together 39%.", "These are the 8 modes with the largest shares of the heat on this mesh of 45 wavevectors, each with its number of equivalent wavevectors, its frequency, speed and lifetime, and their joint share: branch 2 at q = (0, 1/3, 0), ×2, 23 cm⁻¹, 2.2 km/s, 1.7 ps, 11.6%; branch 1 at q = (0, 1/3, 0), ×2, 19 cm⁻¹, 1.4 km/s, 2.1 ps, 5.2%; branch 1 at q = (0, 1/3, 1/3), ×4, 19 cm⁻¹, 1.8 km/s, 0.65 ps, 4.8%; branch 2 at q = (1/5, 0, 0), ×2, 28 cm⁻¹, 2.3 km/s, 0.49 ps, 4.2%; branch 2 at q = (0, 0, 1/3), ×2, 18 cm⁻¹, 2.4 km/s, 0.67 ps, 3.8%; branch 1 at q = (0, 0, 1/3), ×2, 17 cm⁻¹, 2.1 km/s, 0.89 ps, 3.5%; branch 2 at q = (1/5, 0, −1/3), ×2, 31 cm⁻¹, 1.7 km/s, 0.85 ps, 3.3%; branch 3 at q = (1/5, 1/3, −1/3), ×4, 34 cm⁻¹, 1.3 km/s, 0.65 ps, 2.5%. The modes nearest Γ also stand for the longer waves that the mesh misses, so their shares, and those of the lowest frequencies, depend on the mesh. The four-phonon rates are sampled at random, so the lifetime and share of a mode that is scattered mostly that way can be far off.", "It would be 6% higher without four-phonon scattering, the same with one isotope of each element, and the same by relaxation times, which treat every collision as resisting the flow. Tunnelling between modes gives 99% of it, or 2.2 W/(m K), which is left out of the shares of the heat above. In grains of 100 nm, whose walls scatter every phonon, it is 2.20 W/(m K), or 100% as much. That includes 2.2 W/(m K) of tunnelling, which was calculated again with the walls' scattering added to the modes' widths. Of the heat in those grains, tunnelling aside, half is carried below 34 cm⁻¹ and nine tenths below 181, and the lowest three branches carry 51%. Tunnelling isn't calculated again for the mean values without four-phonon scattering and with one isotope of each element, but is held at 2.2 W/(m K).", "By the fitted force constants, the lowest optical mode at Γ is 33 cm⁻¹, moving the atoms mostly along a, with 31% of its kinetic energy on S (25% on S2), 25% on Fe, 22% on N (12% on N2) and 21% on C; and the lowest mode of the waves that double the cell, at q = (0, 0, 1/2), is 23 cm⁻¹, with 38% of its kinetic energy on C, 28% on S (15% on S2 and 13% on S1), 19% on N and 13% on Fe. Under 40 cm⁻¹ the fit can be off by tens of cm⁻¹, and can hide a weak instability. A mode can be low because its atoms are heavy, so these shares needn't show which atom is held most loosely.", "At 600 K its phonons are strongly damped. Heat then also shifts their frequencies, which is left out, and can change the value by a third or more. The widths and the four-phonon share may be too high, and the conductivity too low, since the crystal has stiff bonds, with phonons up to 3291 cm⁻¹, and where such bonds swing, as in a molecular ion, this method can overstate four-phonon scattering. Hydrogen's zero-point motion is large, and its effect on the force constants is left out. In our test, r²SCAN gave LiH 1.5 times its measured conductivity, and NaH 3 times a pressed pellet's.", "In its harmonic spectrum, by frozen waves, a mode at Γ or on the zone's boundary is too soft, beside the calculation's noise, to be sure of its frequency or that it's real.", "The remaining notes are on the crystal's structure and ground state.", "The magnetic order is undecided, since the lowest states are too close to rank with confidence.", "The ground state's Fermi level lies about 0.4 eV above a gap of about 0.8 eV, with 2 electrons between them for every 78 atoms, and about 1.0 eV below a gap of about 0.6 eV, with 8 holes between them for every 78 atoms."]}, "run_times": {"this_property": ["Drawing of randomly displaced supercells: 15 s on 4 vCPUs (AMD EPYC).", "r²SCAN+rVV10 single point, 74 runs (spin-polarised): from 90 s (234 atoms, 2×2×2 k-mesh) to 28 min (390 atoms, 12 k-points) on 16 vCPUs, summing to 13 h.", "phono3py and FourPhonon, phonon Boltzmann transport with three-phonon scattering and randomly sampled four-phonon processes, after a fit of force constants to given forces (78 atoms, 45 three-phonon q-points): 56 min on 16 vCPUs (Intel Xeon).", "Together these used 226 vCPU-hours."]}}